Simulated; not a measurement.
{"formula": "K2SeBr6", "space_group": "P4/mnc", "property": "effective masses", "method": {"name": "r²SCAN+rVV10 without spin–orbit coupling or phonons, as the bare bands' conductivity masses, averaged over each edge's carriers at 300 K", "program": "The DFT code and BoltzTraP2 26.3.1", "known_error": "In our tests against HSE06 with spin–orbit coupling, r²SCAN's mean masses were 8% off for the electrons of 12 semiconductors and 13% off for the holes of nine, which were mostly too light."}, "notes": ["A carrier's mass is the harmonic mean over directions.", "The distance to the next band is the least at one k-point, among the states within 0.1 eV of the edge.", "Spin–orbit coupling splits a degenerate valence top, and can make the holes' density-of-states mass lighter.", "The remaining notes are on the crystal's structure and ground state.", "The gap of a halide in r²SCAN+rVV10 is typically 25 to 35% too narrow, by our tests."], "caution": "Some of these results are doubtful; see the notes after them.", "values": {"electron_mass_mₑ": 0.53, "electron_masses_by_direction_mₑ": {"in the ab plane": 0.56, "along c": 0.48}, "electron_density_of_states_mass_mₑ": 1.3, "effective_density_of_conduction_states_at_300_K_per_cm3": 3.8e+19, "conduction_bottom_at": "R", "distance_to_the_next_conduction_band_eV": 0.0, "hole_mass_mₑ": 1.5, "hole_masses_by_direction_mₑ": {"in the ab plane": 1.0, "along c": 23}, "hole_density_of_states_mass_mₑ": 3.6, "effective_density_of_valence_states_at_300_K_per_cm3": 1.7e+20, "valence_top_at": "A", "distance_to_the_next_valence_band_eV": 0.0}, "structure": {"cell": {"a": 7.163, "c": 10.763}, "sites": [["K", "4d", 0, 0.5, 0.25], ["Se", "2a", 0, 0, 0], ["Br", "4e", 0, 0, 0.2403], ["Br", "8h", 0.2053, 0.2957, 0]], "relaxed_in": "r²SCAN+rVV10", "starting_structure": "a calculated one from the Materials Cloud three-dimensional crystals database, as copied in the data set Massive Atomic Diversity"}, "ground_state": {"method": "r²SCAN+rVV10", "program": "dft", "energy_above_hull_meV_per_atom": 0, "magnetic_order": "none"}, "notes_on_the_results": {"notes": ["Two bands meet at the conduction bottom.", "Two bands meet at the valence top.", "With spin–orbit coupling the valence top is at M, so the holes' masses may differ from these."]}, "run_times": {"this_property": ["r²SCAN+rVV10 single point with band energies, 6 runs (18 atoms, 36 k-points): from 9 s (bands at 18 k-points) to 27 s (bands at 320 k-points) on 16 vCPUs (AMD EPYC), summing to 2.1 min.", "BoltzTraP2, band interpolation and Boltzmann transport (18 atoms, 9 bands, 439 irreducible k-points): 9 s on 4 vCPUs (AMD EPYC).", "Together these used 34 vCPU-minutes."]}}